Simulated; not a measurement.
{"material": "amorphous SiO₂/largely crystalline HfO₂ with an oxide layer of 50% Ba and 50% Tl", "family": "dipole layers between amorphous silica and largely crystalline hafnia", "design": {"dopant": "Tl", "codopant": "Ba", "share": 50}, "added_cations_1e14_per_cm2": {"Ba": 3.63, "Tl": 3.63}, "method": "Learned potentials made this structure. NEP89 quenched the two films, and PET-MAD relaxed them, and then, with every mass set to 25 u, melted the middle of the stack at 5000 K, held it at 3200 K for 4.5 ps, cooled it to 1400 K in 9 ps and then to 100 K, and relaxed it. r²SCAN at 500 eV (PAW, Γ point, dipole correction) then relaxed it for up to 12 steps, towards 0.12 eV/Å. Atoms tagged 0 stayed where the potentials put them, and those tagged 2 moved as one body. The undoped stacks' and crystalline oxides' values were calculated beforehand in the DFT code, with the same PAW files. A threshold shift is the vacuum step of a blank, which is the same stack with a layer of HfO₂, less this stack's.", "check_against_measurements": "This method missed its check: for six elements, differences between mean shifts were 0.32 V off, where 0.25 was allowed and predicting no change gives 0.44. That supports a large change's direction, and not its size. The other quantities are unchecked. No measured shift was compared for Ba. No measured shift was compared for Tl.", "limits": "There is no silicon channel, gate metal or fixed charge, and the layer was put at the interface by hand. The potentials have no explicit long-range electrostatics. PET-MAD's energies favour large dipoles more than r²SCAN's do, so it probably exaggerates differences between layers. The slab's free faces can set its gap. The melt's height is fixed by an assumed volume for each oxide, which the added thickness mostly repeats.", "note": "This is one small glass. Its step scatters from glass to glass by 0.6 to 1.2 V, depending on the layer, so only the mean of many is a prediction. A state's shares are as the DFT code divides it among the atoms, and another division would give other shares.", "zero_of_the_shifts": "The blank only adds HfO₂ to HfO₂, which should shift nothing, yet its vacuum step lies 0.26 ± 0.05 V from that of the stack with no layer, for an unknown cause. So the zero of these shifts is unsure by about that much, and those from the blank were mostly more negative than the measured ones.", "threshold_shift_of_all_cells_V": {"mean": -1.198, "standard_error": 0.087, "cells": 123, "mean_from_the_stack_with_no_layer": -0.944}, "r2SCAN": {"vacuum_step_hafnia_less_silica_eV": -0.45, "slab_gap_eV": 3.673, "highest_filled_state_shares": {"Si": 0.0, "O": 0.93, "Hf": 0.05, "Tl": 0.02, "Ba": 0.0}, "lowest_empty_state_shares": {"Si": 0.01, "O": 0.32, "Hf": 0.09, "Tl": 0.55, "Ba": 0.02}, "threshold_shift_V": -0.511, "largest_force_left_eV_per_angstrom": 0.077, "dopants": {"Ba": {"effective_coordination_number": 6.11, "oxygen_bond_angstrom": 2.755, "share_of_its_oxygens_on_Si": 0.52, "share_of_its_oxygens_on_Hf": 0.57}, "Tl": {"effective_coordination_number": 1.92, "oxygen_bond_angstrom": 2.5, "share_of_its_oxygens_on_Si": 0.67, "share_of_its_oxygens_on_Hf": 0.33}}, "Si_O_Si_bridges": 44, "oxygens_on_one_Si": 8, "O_O_bonds": 0}, "structure_from_the_learned_potentials": {"cell_angstrom": [10.5, 10.5, 29.0], "elements": "Si O Si O O Si Si O Si O O O O Si O Si O O O O Si O Si O O Si Si Si O O O O Si O O Si O O O Si O O O Si O Si O O O O O O O Si Si O O O O O O O Si Si Si O Si O O Si O O Hf Hf Hf Hf Hf O O O Hf Hf O Hf Hf O O O O O O Hf O O O O O O Hf Hf O Hf O O O O O O Hf O O O Hf O Hf O Hf Hf O O O O O Hf O Hf O O O O O Hf Hf O Hf Hf O O O O O O O O Tl Tl O O O Tl Tl Ba Ba Ba O O Ba O", "tags": "11110010100100000000010111100001010100101010001010110011000111111111001122212222211122112112121211111212111212122212112122121212122112212111212211111111111111", "positions_angstrom": [[7.019, 4.758, 8.876], [5.114, 5.09, 14.138], [1.329, 3.392, 9.219], [0.494, 0.229, 10.341], [0.617, 8.298, 5.558], [5.634, 7.336, 8.238], [4.243, 3.644, 10.183], [6.863, 6.361, 8.688], [0.067, 9.345, 11.121], [8.092, 10.269, 7.634], [0.619, 5.64, 5.693], [4.822, 8.018, 9.463], [3.835, 1.949, 5.067], [0.667, 4.243, 6.523], [4.625, 6.351, 7.412], [8.202, 0.136, 6.039], [4.425, 3.103, 7.309], [7.179, 9.641, 5.227], [0.771, 4.534, 8.122], [8.822, 2.155, 8.268], [4.677, 1.736, 8.147], [5.573, 4.288, 9.494], [8.435, 2.931, 6.901], [2.72, 9.798, 9.366], [7.978, 2.406, 15.311], [7.142, 1.691, 14.135], [4.798, 3.693, 13.428], [1.352, 7.004, 6.153], [7.817, 1.752, 5.916], [5.42, 7.312, 5.066], [9.778, 3.491, 6.201], [0.056, 8.341, 9.854], [3.579, 0.453, 5.71], [8.111, 1.073, 12.955], [2.006, 3.444, 6.091], [3.373, 8.436, 10.065], [9.753, 10.49, 5.559], [1.272, 7.04, 7.787], [3.587, 8.805, 11.619], [5.799, 8.831, 5.632], [4.425, 3.764, 11.769], [2.869, 7.014, 5.605], [6.142, 2.7, 13.337], [7.788, 0.97, 8.682], [6.238, 1.427, 8.471], [0.658, 9.84, 6.055], [8.236, 4.499, 9.897], [2.009, 0.063, 5.5], [10.496, 5.902, 10.043], [0.725, 9.852, 7.664], [7.949, 0.637, 10.248], [9.116, 9.442, 11.818], [3.978, 0.544, 7.288], [3.627, 3.347, 5.913], [2.58, 8.708, 12.976], [1.57, 1.826, 8.67], [5.976, 8.555, 7.225], [4.214, 4.76, 5.314], [7.401, 4.099, 7.424], [6.312, 0.59, 15.068], [3.094, 9.963, 13.841], [4.193, 2.048, 9.69], [9.683, 4.654, 10.699], [0.896, 7.042, 9.371], [7.825, 10.453, 11.749], [2.74, 4.076, 9.72], [1.37, 0.186, 8.959], [1.084, 8.948, 12.31], [4.566, 9.791, 5.149], [4.319, 6.324, 5.809], [0.194, 3.378, 10.379], [2.379, 7.166, 10.025], [6.881, 4.401, 22.402], [9.469, 2.648, 23.501], [4.218, 9.65, 23.494], [1.664, 4.737, 18.467], [9.471, 9.647, 23.498], [8.322, 0.901, 23.926], [5.472, 6.149, 21.918], [2.75, 6.15, 22.113], [1.635, 4.401, 22.405], [4.85, 6.456, 19.667], [0.71, 6.624, 18.01], [9.31, 2.854, 19.778], [9.468, 6.146, 23.5], [5.512, 4.404, 23.877], [9.416, 0.871, 19.801], [8.936, 10.386, 16.799], [0.262, 7.903, 23.867], [3.883, 8.484, 19.552], [6.359, 9.885, 17.996], [1.635, 7.901, 22.397], [6.051, 2.417, 17.677], [8.32, 4.401, 23.929], [0.87, 1.591, 15.804], [0.261, 4.396, 23.875], [0.733, 2.539, 18.689], [8.769, 2.399, 17.819], [2.323, 8.108, 18.268], [10.432, 1.122, 17.363], [4.24, 1.18, 19.537], [6.884, 7.896, 22.399], [3.242, 8.627, 16.695], [2.748, 2.653, 22.117], [6.678, 0.919, 20.339], [2.122, 4.227, 20.325], [8.387, 6.221, 18.59], [0.223, 2.643, 21.919], [2.572, 2.324, 19.694], [8.002, 6.147, 22.107], [5.791, 6.68, 17.975], [5.469, 2.659, 21.918], [6.885, 0.901, 22.399], [2.748, 9.651, 22.106], [0.058, 9.814, 19.897], [5.511, 0.902, 23.866], [7.298, 1.02, 16.894], [5.366, 9.891, 19.788], [8.322, 7.894, 23.926], [4.912, 4.463, 19.811], [7.997, 2.652, 22.112], [3.071, 7.904, 23.924], [7.505, 3.763, 19.998], [4.218, 2.652, 23.503], [1.609, 0.732, 20.386], [1.632, 0.9, 22.399], [3.098, 6.186, 18.627], [3.071, 0.899, 23.925], [1.151, 7.973, 20.234], [0.22, 9.652, 21.913], [5.512, 7.901, 23.87], [7.433, 7.925, 18.15], [5.812, 2.716, 19.631], [3.071, 4.404, 23.934], [4.22, 6.151, 23.503], [10.008, 6.632, 19.659], [5.471, 9.646, 21.91], [7.607, 7.66, 16.207], [9.113, 8.501, 19.37], [2.955, 3.28, 17.938], [0.227, 6.146, 21.92], [10.276, 4.649, 19.524], [0.262, 0.896, 23.873], [7.994, 9.648, 22.117], [9.699, 8.436, 15.339], [0.12, 2.5, 13.598], [6.431, 9.795, 12.037], [3.626, 2.796, 14.046], [2.824, 7.318, 13.698], [7.489, 6.286, 12.454], [2.499, 5.378, 14.924], [7.288, 4.679, 16.835], [4.419, 0.763, 12.096], [3.362, 1.1, 15.977], [1.019, 9.922, 18.096], [6.414, 8.006, 20.18], [5.118, 8.056, 15.14], [9.346, 4.837, 12.235]]}, "structure_after_r2SCAN": {"cell_angstrom": [10.5, 10.5, 29.0], "elements": "Si O Si O O Si Si O Si O O O O Si O Si O O O O Si O Si O O Si Si Si O O O O Si O O Si O O O Si O O O Si O Si O O O O O O O Si Si O O O O O O O Si Si Si O Si O O Si O O Hf Hf Hf Hf Hf O O O Hf Hf O Hf Hf O O O O O O Hf O O O O O O Hf Hf O Hf O O O O O O Hf O O O Hf O Hf O Hf Hf O O O O O Hf O Hf O O O O O Hf Hf O Hf Hf O O O O O O O O Tl Tl O O O Tl Tl Ba Ba Ba O O Ba O", "tags": "11110010100100000000010111100001010100101010001010110011000111111111001122212222211122112112121211111212111212122212112122121212122112212111212211111111111111", "positions_angstrom": [[7.035, 4.761, 8.881], [5.302, 5.087, 14.044], [1.328, 3.383, 9.202], [0.459, 0.193, 10.32], [0.617, 8.298, 5.558], [5.634, 7.336, 8.238], [4.24, 3.666, 10.142], [6.863, 6.361, 8.688], [0.018, 9.292, 11.062], [8.092, 10.269, 7.634], [0.619, 5.64, 5.693], [4.814, 8.024, 9.449], [3.835, 1.949, 5.067], [0.667, 4.243, 6.523], [4.625, 6.351, 7.412], [8.202, 0.136, 6.039], [4.425, 3.103, 7.309], [7.179, 9.641, 5.227], [0.771, 4.534, 8.122], [8.822, 2.155, 8.268], [4.677, 1.736, 8.147], [5.593, 4.271, 9.471], [8.435, 2.931, 6.901], [2.716, 9.8, 9.364], [7.933, 2.478, 15.065], [7.128, 1.732, 13.904], [4.88, 3.731, 13.309], [1.352, 7.004, 6.153], [7.817, 1.752, 5.916], [5.42, 7.312, 5.066], [9.778, 3.491, 6.201], [0.015, 8.312, 9.779], [3.579, 0.453, 5.71], [8.144, 1.029, 12.83], [2.006, 3.444, 6.091], [3.369, 8.434, 10.058], [9.753, 10.49, 5.559], [1.272, 7.04, 7.787], [3.581, 8.782, 11.61], [5.799, 8.831, 5.632], [4.351, 3.891, 11.714], [2.869, 7.014, 5.605], [6.182, 2.718, 13.014], [7.788, 0.97, 8.682], [6.238, 1.427, 8.471], [0.658, 9.84, 6.055], [8.257, 4.512, 9.896], [2.009, 0.063, 5.5], [10.531, 5.88, 10.078], [0.725, 9.852, 7.664], [7.969, 0.597, 10.214], [9.066, 9.349, 11.751], [3.978, 0.544, 7.288], [3.627, 3.347, 5.913], [2.524, 8.68, 12.926], [1.568, 1.812, 8.668], [5.976, 8.555, 7.225], [4.214, 4.76, 5.314], [7.401, 4.099, 7.424], [6.227, 0.675, 14.802], [2.983, 9.966, 13.762], [4.194, 2.057, 9.687], [9.696, 4.632, 10.711], [0.895, 7.02, 9.366], [7.798, 10.386, 11.685], [2.742, 4.075, 9.652], [1.362, 0.177, 8.958], [1.042, 8.863, 12.222], [4.566, 9.791, 5.149], [4.319, 6.324, 5.809], [0.194, 3.356, 10.353], [2.375, 7.166, 10.016], [6.749, 4.458, 22.037], [9.336, 2.705, 23.135], [4.086, 9.707, 23.128], [1.558, 4.788, 18.118], [9.338, 9.704, 23.133], [8.189, 0.958, 23.561], [5.34, 6.206, 21.552], [2.618, 6.207, 21.748], [1.502, 4.458, 22.039], [4.743, 6.524, 19.29], [0.593, 6.675, 17.65], [9.191, 2.915, 19.467], [9.335, 6.204, 23.135], [5.38, 4.461, 23.512], [9.312, 0.93, 19.467], [8.86, 10.448, 16.457], [0.129, 7.96, 23.501], [3.751, 8.504, 19.289], [6.249, 9.925, 17.647], [1.502, 7.958, 22.032], [5.918, 2.464, 17.328], [8.188, 4.458, 23.563], [0.838, 1.669, 15.517], [0.129, 4.453, 23.509], [0.633, 2.605, 18.362], [8.658, 2.437, 17.524], [2.223, 8.169, 17.958], [10.345, 1.193, 17.037], [4.108, 1.223, 19.144], [6.751, 7.953, 22.033], [3.251, 8.831, 16.518], [2.615, 2.71, 21.752], [6.538, 0.971, 19.973], [2.002, 4.303, 19.97], [8.236, 6.267, 18.286], [0.091, 2.7, 21.553], [2.449, 2.385, 19.371], [7.87, 6.204, 21.741], [5.666, 6.777, 17.585], [5.336, 2.716, 21.552], [6.752, 0.958, 22.034], [2.615, 9.708, 21.74], [-0.065, 9.867, 19.538], [5.378, 0.959, 23.5], [7.216, 1.073, 16.629], [5.232, 9.938, 19.433], [8.189, 7.951, 23.561], [4.798, 4.529, 19.449], [7.864, 2.709, 21.747], [2.939, 7.961, 23.558], [7.374, 3.807, 19.638], [4.086, 2.709, 23.138], [1.494, 0.784, 20.026], [1.5, 0.957, 22.034], [3.005, 6.24, 18.218], [2.939, 0.956, 23.559], [1.03, 8.034, 19.875], [0.088, 9.709, 21.548], [5.38, 7.958, 23.504], [7.343, 7.989, 17.813], [5.679, 2.778, 19.272], [2.938, 4.461, 23.569], [4.087, 6.208, 23.137], [9.887, 6.676, 19.295], [5.338, 9.703, 21.545], [7.588, 7.694, 15.877], [9.004, 8.558, 18.996], [2.85, 3.335, 17.607], [0.094, 6.203, 21.554], [10.149, 4.7, 19.16], [0.129, 0.953, 23.507], [7.862, 9.705, 21.751], [9.709, 8.501, 15.125], [0.204, 2.273, 13.259], [6.388, 9.766, 11.959], [3.737, 2.838, 13.986], [2.769, 7.286, 13.64], [7.576, 6.272, 12.62], [2.358, 5.239, 14.663], [7.149, 4.733, 16.492], [4.367, 0.761, 12.104], [3.359, 1.098, 15.917], [0.907, 9.986, 17.744], [6.301, 8.066, 19.813], [5.067, 8.048, 14.964], [9.396, 4.763, 12.256]]}, "run_times": ["melt and quench of 2 cells with the learned potential PET-MAD, 64 runs (158 atoms): 1,939 to 5,186 s each on 4 vCPUs (AMD EPYC, Intel Xeon).", "r²SCAN relaxation, 123 runs (158 atoms): 122 to 1,612 s each on 16 vCPUs (AMD EPYC, Intel Xeon).", "HSE06 single point, 4 runs (158 atoms): 371 to 1,193 s each on 16 vCPUs (AMD EPYC, Intel Xeon)."]}